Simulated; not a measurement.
{"series": "Al in place of C at the dislocations of diamond", "what_changes": "the dislocation", "about": "These values are gathered from the members' own records, and the series may have further members that aren't given here. A pair of members is compared in the methods that have both. The methods disagree on it if two put it in opposite orders, each by more than any stated margin, and it's otherwise too close to tell if one is within that margin. Signs are counted likewise. A percentage is null where the mean size is within the margin. Agreement between methods doesn't show that they're right.", "quantities": [{"quantity": "the binding energy at the best place found, with the Fermi level at mid-gap unless a note says otherwise, in eV (positive for attraction)", "methods_and_checks": ["Plane-wave PAW DFT, on periodic arrays of dislocations 1 to 4 nm apart. r²SCAN relaxed the structures, and the other methods are single points. This kind of calculation missed its small check against measurements. In Si, r²SCAN binds neutral O 44% and neutral B 90% more strongly than measured, and neutral Au 53% more weakly, though measurements average over sites. A weaker check of sites, mostly against images of nitride alloys, passed with 9 of 10: in eight cases in GaN, AlN and diamond (four from one experiment) r²SCAN puts the solute on the observed side of the core, as its size alone would, and in GaN it picks the dislocation that gathers more Al, but not the one that gathers more Mg. Binding energies in other hosts, and the charge levels, are unchecked."], "members": [{"member": "30° Shockley partial", "note": "Its charge is −1 at the core and −1 in the perfect crystal.", "r²SCAN": 2.35, "HSE06": 2.38, "dielectric-dependent r²SCAN hybrid": 2.41}, {"member": "90° Shockley partial (double period)", "note": "Its charge is −1 at the core and −1 in the perfect crystal.", "r²SCAN": 3.46, "HSE06": 3.51, "dielectric-dependent r²SCAN hybrid": 3.55}, {"member": "Frank partial of interstitial type", "note": "Its charge is −1 at the core and −1 in the perfect crystal.", "r²SCAN": 4.72, "HSE06": 4.7, "dielectric-dependent r²SCAN hybrid": 4.77}, {"member": "perfect 60° dislocation (glide set)", "note": "Its charge is −1 at the core and −1 in the perfect crystal.", "r²SCAN": 5.4, "HSE06": 5.43, "dielectric-dependent r²SCAN hybrid": 5.51}, {"member": "Lomer edge dislocation", "note": "Its charge is −1 at the core and −1 in the perfect crystal. Its record lists doubts.", "r²SCAN": 6.0, "HSE06": 6.09, "dielectric-dependent r²SCAN hybrid": 6.14}], "agreement": {"margin": 0.03, "all methods": {"on_each_member's_sign": {"agree": 5, "disagree": 0}, "on_each_pair's_order": {"agree": 10, "disagree": 0}}, "HSE06 against r²SCAN": {"on_each_member's_sign": {"agree": 5, "disagree": 0}, "on_each_pair's_order": {"agree": 10, "disagree": 0}, "mean_difference": 0.036, "mean_absolute_difference_as_percent_of_the_mean_size": 1.0, "mean_absolute_difference_in_changes_between_members_as_percent_of_their_mean_size": 2.6}, "dielectric-dependent r²SCAN hybrid against r²SCAN": {"on_each_member's_sign": {"agree": 5, "disagree": 0}, "on_each_pair's_order": {"agree": 10, "disagree": 0}, "mean_difference": 0.09, "mean_absolute_difference_as_percent_of_the_mean_size": 2.1, "mean_absolute_difference_in_changes_between_members_as_percent_of_their_mean_size": 2.5}}}]}